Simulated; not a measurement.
{"formula": "Mg2CrN3", "space_group": "Cmc2_1", "property": "lattice thermal conductivity", "of": {"temperature_K": 300}, "method": {"name": "the phonons' Boltzmann equation with three-phonon, four-phonon and isotope scattering but none by spins, and wave-like tunnelling between branches, on forces from r²SCAN", "program": "The DFT code, phono3py 4.13 and FourPhonon 1.3, with our own scripts for the force constants", "known_error": "In our test of r²SCAN near 300 K on 44 crystals that are bonded in three dimensions, it lay typically 13% above single crystals' measured values and 50% above polycrystals', and one in ten was off by a factor of 2. None of those was a metal or a magnet, or held hydrogen."}, "notes": ["The conductivity is a mean over directions, for the perfect lattice as it is at 0 K, whether or not that survives to this temperature.", "The force constants were fitted to the forces in 118 randomly displaced supercells, without the long-range forces of Born charges, for which the crystal's gap in r²SCAN is too narrow.", "The forces are those of the ferromagnetic state that was calculated, at 0 K. Heat that the spins carry is left out, and so is their scattering of phonons. That scattering would lower the lattice's part, above all where the spins are disordered. In our test at 300 K, MnF₂, MnO and MnTe, and NiO and Fe₂O₃ with a U, came out at 0.7 to 1.4 times their measured conductivities, but Cr₂O₃ at 3.4 times.", "The strongest bonds set the cubic forces' share, which says little of a loosely held atom.", "The carriers' medians are weighted by the heat that each mode carries, and that of the free path needn't be the product of the other two. These medians follow whichever modes still carry the heat, so more scattering can raise them.", "Branches are counted from the lowest at each wavevector.", "The phonons' mesh has 810 wavevectors, and a listed mode's share of the heat is that of all its equivalent wavevectors together. The modes nearest Γ also stand for the longer waves that the mesh misses, so their shares, and those of the lowest frequencies, depend on the mesh.", "Tunnelling between branches is in the conductivity, and is left out of the shares of the heat and of the medians.", "The grains' walls are taken to scatter every phonon. The values by axis within one grain include tunnelling.", "The crystal is taken as perfectly ordered, and any mixing of its elements on one kind of site, as in a solid solution, would usually lower the conductivity, and greatly if their masses differ widely.", "An element's sites are numbered in the order in which the structure lists them.", "The heat capacity and the diffusivity too are the vibrations' alone.", "Wavevectors q are in the reciprocal axes of the conventional cell.", "The remaining notes are on the crystal's structure and ground state.", "r²SCAN can choose the wrong magnetic order, or give one to a crystal that really has none."], "caution": "The crystal's structure or ground state is in some doubt; see the notes after the results.", "structure": {"cell": {"a": 9.978, "b": 5.821, "c": 4.83}, "sites": [["Mg", "8b", 0.1625, 0.17, 0], ["Cr", "4a", 0, 0.3279, 0.4841], ["N", "4a", 0, 0.3716, 0.1079], ["N", "8b", 0.1492, 0.1844, 0.555]], "relaxed_in": "r²SCAN", "starting_structure": "a calculated one from the Materials Project"}, "values": {"conductivity_W_per_m_K": 27, "conductivity_by_axis_W_per_m_K": {"a": 24, "b": 27, "c": 28}, "isotopically_pure_conductivity_W_per_m_K": 27, "conductivity_in_100_nm_grains_W_per_m_K": 14, "conductivity_by_axis_within_one_100_nm_grain_W_per_m_K": {"a": 12, "b": 14, "c": 18}, "frequency_below_which_heat_is_carried_in_100_nm_grains_cm-1": {"50%": 143, "90%": 277}, "percent_of_heat_by_the_lowest_three_branches_in_100_nm_grains": 55, "lattice_thermal_diffusivity_mm2_per_s": 11, "isochoric_heat_capacity_MJ_per_m3_K": 2.51, "heat_carriers": {"median_free_path_nm": 86, "median_speed_km_per_s": 4.6, "median_lifetime_ps": 15, "percent_of_heat_capacity_that_carries_half_the_heat": 1.2}, "frequency_below_which_heat_is_carried_cm-1": {"50%": 99, "90%": 241}, "percent_of_heat_by_frequency_cm-1": {"0 to 50": 18, "50 to 100": 35, "100 to 150": 19, "150 to 200": 12, "200 to 250": 8, "250 to 300": 5, "over 300": 4}, "percent_of_heat_by_branch": {"1": 23, "2": 27, "3": 24, "4": 4, "5": 4, "6": 3, "7 to 36": 15}, "modes_that_carry_the_most_heat": [{"branch": 3, "at": "q = (1/5, 1/9, 1/9)", "equivalent_wavevectors": 8, "frequency_cm-1": 100, "speed_km_per_s": 8.2, "lifetime_ps": 24, "percent_of_heat": 2.5}, {"branch": 3, "at": "q = (0, 1/9, 1/9)", "equivalent_wavevectors": 4, "frequency_cm-1": 82, "speed_km_per_s": 8.4, "lifetime_ps": 37, "percent_of_heat": 2.4}, {"branch": 1, "at": "q = (1/5, 0, 0)", "equivalent_wavevectors": 2, "frequency_cm-1": 28, "speed_km_per_s": 4.1, "lifetime_ps": 280, "percent_of_heat": 2.3}, {"branch": 3, "at": "q = (0, 1/9, 0)", "equivalent_wavevectors": 2, "frequency_cm-1": 54, "speed_km_per_s": 8.5, "lifetime_ps": 63, "percent_of_heat": 2.1}, {"branch": 1, "at": "q = (1/5, 1/9, 0)", "equivalent_wavevectors": 4, "frequency_cm-1": 43, "speed_km_per_s": 4.6, "lifetime_ps": 110, "percent_of_heat": 2.0}, {"branch": 3, "at": "q = (1/5, 1/9, 0)", "equivalent_wavevectors": 4, "frequency_cm-1": 76, "speed_km_per_s": 8.0, "lifetime_ps": 36, "percent_of_heat": 1.9}, {"branch": 2, "at": "q = (1/5, 1/9, 1/9)", "equivalent_wavevectors": 8, "frequency_cm-1": 58, "speed_km_per_s": 4.8, "lifetime_ps": 52, "percent_of_heat": 1.9}, {"branch": 1, "at": "q = (0, 1/9, 0)", "equivalent_wavevectors": 2, "frequency_cm-1": 25, "speed_km_per_s": 3.9, "lifetime_ps": 280, "percent_of_heat": 1.9}], "heat_capacity_weighted_anharmonic_linewidth_percent_of_frequency": 1.1, "cubic_forces_at_classical_thermal_displacements_percent_of_harmonic": 15, "four_phonon_percent_of_heat_carrying_phonons_scattering": 7, "tunnelling_percent_of_conductivity": 1}, "ground_state": {"method": "r²SCAN", "program": "dft", "energy_above_hull_meV_per_atom": 26, "magnetic_order": "ferromagnetic"}, "notes_on_the_results": {"notes": ["The conductivity would be 8% higher without four-phonon scattering, and 1% lower in the relaxation-time approximation.", "Our own correction for the longest sound waves, which phono3py's mesh samples poorly, gives 12% of the conductivity.", "By the fitted force constants, the lowest optical mode at Γ is 202 cm⁻¹, moving the atoms mostly along b, with 39% of its kinetic energy on Mg, 35% on Cr and 26% on N (18% on N2); and the lowest mode of the waves that double the cell, at q = (0, 0, 1/2), is 102 cm⁻¹, with 67% of its kinetic energy on Mg and 32% on N (25% on N2). A mode can be low because its atoms are heavy, so these shares needn't show which atom is held most loosely.", "A separate calculation of its harmonic spectrum, by frozen waves, found no imaginary mode at its own wavevectors.", "The remaining notes are on the crystal's structure and ground state.", "Calculated moments can open a gap as narrow as this crystal's in one that is really a metal, as r²SCAN's do in TaSe₂, though a real gap may also be wider."]}, "run_times": {"this_property": ["Drawing of randomly displaced supercells: 2 s on 4 vCPUs (AMD EPYC).", "r²SCAN single point, 122 runs (spin-polarised): from 25 s (36 atoms, 45 k-points) to 1.8 min (60 atoms, 72 k-points) on 16 vCPUs (AMD EPYC), summing to 1.8 h.", "phono3py and FourPhonon, phonon Boltzmann transport with three-phonon scattering and randomly sampled four-phonon processes, after a fit of force constants to given forces (12 atoms, 810 three-phonon q-points): 4.1 min on 16 vCPUs (AMD EPYC).", "Together these used 30 vCPU-hours."]}}